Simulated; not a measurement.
{"molecule": "B(CO)", "what": "The cross section and rate for the ionisation of carbonylboron by electrons, with its polarisability, in the gas", "formula": "CBO", "ligands": {"CO": "carbonyl"}, "about": "Each species is calculated as one molecule in vacuum, in its lowest form found. Molecules are chosen to fill series, and some have never been made.", "series": ["The ions of M(CO), in the gas", "The ions of BL (L neutral), in the gas", "The ions of BHₙ(CO), in the gas"], "method": {"structure": "The lowest form found of the neutral, a quartet, from starts that the learned potential OrbMol-v2 proposed. It was relaxed in ωB97X-D3(BJ), in PySCF.", "cross_section": "The binary-encounter-Bethe (BEB) model of Kim and Rudd (Phys. Rev. A 50, 3954), a formula with no fitted constant, on the binding and kinetic energies of Hartree–Fock orbitals from PySCF 2.15.1. Those are in def2-TZVP. The level with the largest share (100%) of the orbital that ωB97X-D3(BJ)'s ion lacks is moved to ωB97M-V's vertical ionisation energy, as is any that lies above that, and the others keep Hartree–Fock's energies, which are often too deep. The rates depend strongly on those levels, so they're rougher than the peak. It's the total over all the ions that a collision gives, but leaves out excitation followed by autoionisation. Orbitals of like energies are listed together.", "on_G₀W₀'s_levels": "The same sum, on ωB97X-D3(BJ)'s orbitals in that basis, with their binding energies from PySCF's G₀W₀ (density-fitted, by analytic continuation), and with no level moved. Each estimates a band of the photoelectron spectrum, without spin–orbit coupling, though beyond about 20 eV a real band often breaks up into satellites. Levels that DFT puts deeper than 40 eV only keep DFT's energies, and are marked so. A level's make-up is Löwdin's, in the free atoms' orbitals. Each spin has levels of its own, which only roughly stand for the ion's multiplets.", "dipole_and_polarisability": "ωB97M-V without its VV10 term, in PySCF, with all electrons in x2c-TZVPPall and diffuse functions. The polarisability is the electronic part alone, from the dipole in small static fields."}, "checks_against_measurements": ["On 13 measured peak cross sections of main-group molecules (etchants, CO2 and halides of Si, Ga, Ge and Sn), BEB on Hartree–Fock's levels is off by a mean of 1.54 Å² (20.6%), and it misses the limits that were set beforehand (20% in values, 50% in their differences, and 85% of those with the right sign). Its mean signed error is -9.8%, and its largest is 3.71 Å². Its differences between related molecules are 38% off, and 10 of the 11 that are clearly not zero have the right sign. On those 13, BEB on G₀W₀'s levels is off by 22.7%, and misses the limits too. On 7 more (alcohols, oxides of nitrogen and C2H2), which are too few to judge, the two are off by 12.5% and 20.6%, or 16.1% and 19.5% with a rough value for SiMe4.", "The rates, and the cross sections away from the peak, aren't checked.", "On 240 measured photoelectron bands up to 20 eV, of 50 small closed-shell molecules with no metal (matched in order), G₀W₀ is off by a mean of 0.24 eV (1.6%) and at most 1.0 eV, which passes the limit of 3% that was set beforehand. On 58 measured first bands of closed shells, many with heavy atoms, G₀W₀ is off by a mean of 0.15 eV (1.3%) and at most 0.5 eV, which passes the limit of 3% that was set beforehand. Radicals' aren't checked.", "On 16 measured polarisabilities (of hydrides, halides, three metallocenes and OsO4), ωB97M-V is off by a mean of 0.31 Å³ (3.6%), which passes the limit of 6% that was set beforehand, as do its trends. It had no case like this one, so this counts as unchecked."], "vertical_ionisation_energy_eV": {"ωB97M-V": 9.82, "PBE0-D3(BJ)": 9.99, "r²SCAN-D4": 10.03, "B2GP-PLYP-D3(BJ)": 9.68, "CCSD(T)": 9.76}, "Hartree–Fock_orbitals_[binding_eV,kinetic_eV,electrons]": [[10.3, 30.5, 2, "moved to the ionisation energy"], [13.5, 29.1, 1], [15.8, 48.0, 2], [18.6, 55.5, 2], [19.3, 61.3, 1], [20.7, 67.4, 1], [22.6, 54.1, 1], [25.7, 45.6, 1], [39.7, 74.6, 1], [41.2, 78.6, 1], [208.2, 296.7, 2], [309.5, 436.0, 2], [562.0, 794.5, 2]], "BEB_cross_section_Å²": {"10 eV": 0.025, "12 eV": 0.316, "15 eV": 0.767, "20 eV": 1.59, "30 eV": 2.99, "50 eV": 4.22, "70 eV": 4.55, "100 eV": 4.51, "200 eV": 3.68, "500 eV": 2.22, "1000 eV": 1.37}, "its_peak": {"eV": 80, "Å²": 4.58}, "BEB_rate_coefficient_for_Maxwellian_electrons_m³_per_s": {"kT = 2 eV": {"value": 1.4e-16, "with_the_methods'_highest_and_lowest_ionisation_energies": [1.2e-16, 1.5e-16]}, "kT = 3 eV": {"value": 1e-15, "with_the_methods'_highest_and_lowest_ionisation_energies": [9.5e-16, 1.1e-15]}, "kT = 5 eV": {"value": 6.2e-15, "with_the_methods'_highest_and_lowest_ionisation_energies": [5.9e-15, 6.4e-15]}, "kT = 10 eV": {"value": 3.1e-14, "with_the_methods'_highest_and_lowest_ionisation_energies": [3e-14, 3.2e-14]}}, "on_G₀W₀'s_levels": {"G₀W₀_levels_[binding_eV,kinetic_eV,electrons,make-up]": [[9.9, 35.4, 2, "51% B 2p, 23% O 2p"], [12.4, 29.5, 1, "50% B 2s, 42% B 2p"], [15.2, 50.5, 2, "63% O 2p, 34% C 2p"], [16.4, 52.7, 2, "64% O 2p, 31% C 2p"], [17.3, 66.0, 1, "62% O 2p"], [18.1, 69.0, 1, "66% O 2p"], [20.4, 50.4, 1, "33% C 2s, 24% C 2p"], [22.2, 46.8, 1, "32% C 2s, 26% C 2p"], [34.6, 77.7, 2, "57% O 2s"], [188.2, 296.4, 2, "99% B 1s", "DFT's"], [282.8, 435.3, 2, "99% C 1s", "DFT's"], [525.1, 793.8, 2, "100% O 1s", "DFT's"]], "BEB_cross_section_Å²": {"10 eV": 0.0145, "12 eV": 0.276, "15 eV": 0.748, "20 eV": 1.72, "30 eV": 3.28, "50 eV": 4.62, "70 eV": 4.97, "100 eV": 4.92, "200 eV": 4.02, "500 eV": 2.42, "1000 eV": 1.49}, "its_peak": {"eV": 80, "Å²": 5.0}, "BEB_rate_coefficient_for_Maxwellian_electrons_m³_per_s": {"kT = 2 eV": 1.3e-16, "kT = 3 eV": 1e-15, "kT = 5 eV": 6.5e-15, "kT = 10 eV": 3.3e-14}, "agreement": "Its first level, at 9.88 eV, is 1% above ωB97M-V's vertical ionisation energy. Its peak is 9% above that on Hartree–Fock's levels, and its rate at kT = 3 eV is within 1% of theirs."}, "in_ωB97M-V": {"dipole_moment_D": 0.98, "mean_polarisability_Å³": 4.56}, "atoms_in_ωB97X-D3(BJ)_Å": "B 0.000 0.000 0.000; C -1.315 -0.342 0.377; O -2.400 -0.625 0.689", "run_times": ["ωB97X-D3(BJ) relaxations of a neutral species, with its vibrations, and its single points in four functionals and with spin–orbit coupling, and its ions at that structure, its Hartree–Fock orbitals and its dipole in small fields, in PySCF (3 atoms): 119 s on 4 vCPUs (AMD EPYC).", "ωB97X-D3(BJ) single points of a neutral and its cation, with the neutral's Hartree–Fock orbitals and G0W0 levels, in PySCF (3 atoms): 11 s on 4 vCPUs (AMD EPYC)."]}